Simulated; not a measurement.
{"formula": "La6P5F", "space_group": "C2/m", "property": "plasma frequency and Fermi velocity", "method": {"name": "r²SCAN+rVV10", "program": "The DFT code and BoltzTraP2 26.3.1", "known_error": "In our tests on 28 metals, its plasma frequencies missed the measured ones by 13% in the median and were mostly too high, most of all in the magnets Fe and FeSn, at 1.7 and 2.6 times the measured."}, "notes": ["BoltzTraP2 interpolated the bands from 205 irreducible k-points. The sums over the Fermi surface are at 300 K, without spin–orbit coupling. The plasma frequency is Drude's, unscreened. All electrons are taken to have one mean free path λ, which isn't calculated. Correlations that make electrons heavier are left out."], "structure": {"cell": {"a": 7.28, "b": 12.608, "c": 7.281, "beta": 109.53}, "sites": [["La", "4i", 0.2482, 0, 0.7528], ["La", "8j", 0.2491, 0.1675, 0.2496], ["P", "2a", 0, 0, 0], ["P", "4g", 0, 0.3319, 0], ["P", "4h", 0, 0.1665, 0.5], ["F", "2d", 0, 0.5, 0.5]], "relaxed_in": "r²SCAN+rVV10", "starting_structure": "a calculated one from the Alexandria database"}, "values": {"plasma_frequency_eV": 3.3, "rms_fermi_velocity_1e5_m_per_s": 6.13, "resistivity_times_mean_free_path_1e-16_ohm_m2": 28.2, "lowest_plasma_frequency_eV": 3.06, "highest_plasma_frequency_eV": 3.44, "resistivity_times_mean_free_path_along_best_axis_1e-16_ohm_m2": 26.1, "resistivity_times_mean_free_path_along_worst_axis_1e-16_ohm_m2": 31.4}, "ground_state": {"method": "r²SCAN+rVV10", "program": "dft", "energy_above_hull_meV_per_atom": 6, "magnetic_order": "none"}, "notes_on_the_results": {"notes": ["The plasma frequency is 3.44 eV along b, 3.38 at 4° from [10−1] and 3.06 at 4° from [101], with a root mean square of 3.30. On their own k-mesh, these sums have 0.29 states per eV and atom at the Fermi level.", "The resistivity times λ is 26.1 × 10⁻¹⁶ Ω m² along b, 27.7 at 10° from [10−1] and 31.4 at 10° from [101], with a harmonic mean of 28.2."]}, "run_times": {"this_property": ["r²SCAN+rVV10 single point with band energies, 3 runs (12 atoms, 160 k-points): from 16 s (bands at 77 k-points) to 26 s (bands at 320 k-points) on 16 vCPUs (AMD EPYC), summing to 67 s.", "BoltzTraP2, band interpolation and Boltzmann transport, 2 runs (12 atoms, 4 bands): 4 s (77 irreducible k-points) and 4 s (205 irreducible k-points) on 4 vCPUs (AMD EPYC).", "Together these used 18 vCPU-minutes."]}}